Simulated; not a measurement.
{"material": "amorphous Zn₆₇Ga₂₅In₈ oxide", "nominal_atomic_percent": {"Ga": 11.55, "In": 3.7, "O": 53.81, "Zn": 30.95}, "how_its_cells_were_made": "The learned potential PET-MAD-S 1.6 cooled 6 melts of about 102 atoms (starting temperature 2600 to 3500 K) at 57 to 78 K/ps, with its pressure corrected to DFT's, to 45% of their starting temperature, and then to 300 K in a few ps. VASP, in r²SCAN+rVV10 without spin, then relaxed each glass's atoms and volume at 0 K. Springs kept the hot anions from pairing. So fast a quench leaves more disorder than a real glass has, and the composition may really crystallise or unmix.", "cell": "Number 4 of 6. One cell's values scatter about the glass's.", "atoms_in_the_cell": {"Ga": 11, "In": 3, "O": 52, "Zn": 31}, "structure": {"method": "A learned potential's quench, last relaxed in r²SCAN+rVV10 by our DFT code.", "cubic_cell_side_angstrom": 10.799, "positions_angstrom": {"Ga": [[0.6, 0.95, 5.38], [10.72, 2.22, 8.58], [2.97, 10.04, 0.39], [7.0, 8.0, 3.79], [1.27, 7.53, 3.68], [6.33, 2.44, 6.86], [9.65, 9.18, 7.69], [4.93, 3.89, 10.78], [2.06, 9.14, 5.76], [5.13, 0.38, 8.89], [4.05, 1.35, 2.09]], "In": [[10.56, 6.58, 6.11], [4.48, 8.08, 8.03], [5.3, 7.44, 0.53]], "O": [[1.09, 4.96, 6.78], [0.99, 5.83, 4.31], [1.31, 5.83, 10.43], [5.57, 6.63, 7.04], [1.76, 1.97, 8.77], [3.52, 10.48, 9.44], [4.63, 6.73, 9.54], [10.78, 7.05, 8.24], [8.95, 8.01, 6.44], [10.3, 3.97, 9.07], [6.89, 1.07, 5.73], [9.86, 1.09, 9.72], [8.08, 3.04, 0.54], [5.6, 7.47, 2.64], [9.31, 4.77, 5.86], [9.29, 8.9, 9.61], [7.93, 5.98, 8.41], [9.18, 6.06, 0.55], [8.29, 10.42, 7.59], [2.41, 1.0, 1.24], [4.84, 1.75, 7.73], [10.25, 0.38, 1.68], [1.35, 9.29, 10.49], [2.63, 8.26, 7.28], [2.84, 8.47, 4.17], [6.04, 3.79, 9.33], [3.38, 8.27, 1.04], [0.49, 9.93, 7.73], [7.07, 6.45, 4.75], [5.77, 9.65, 7.99], [0.47, 3.05, 1.0], [0.96, 2.39, 4.24], [2.17, 0.16, 5.97], [8.46, 8.64, 2.88], [6.73, 8.83, 0.1], [0.49, 8.36, 5.18], [5.74, 5.34, 0.88], [10.57, 2.03, 6.73], [6.23, 3.79, 5.65], [9.78, 0.28, 4.84], [7.96, 2.59, 7.75], [5.11, 2.62, 1.33], [7.25, 4.27, 2.89], [6.53, 0.68, 10.05], [7.29, 0.64, 2.55], [0.53, 7.75, 2.06], [4.13, 4.97, 4.06], [3.6, 3.93, 6.39], [3.32, 3.69, 10.0], [4.42, 1.47, 3.86], [4.58, 10.41, 1.67], [6.13, 9.36, 4.69]], "Zn": [[6.07, 0.45, 4.09], [6.51, 10.46, 1.07], [9.22, 6.93, 9.52], [9.09, 10.51, 3.14], [7.46, 6.9, 6.66], [0.77, 1.71, 2.46], [1.05, 5.33, 8.63], [1.27, 8.4, 8.74], [4.19, 8.83, 2.91], [2.09, 0.22, 8.03], [4.35, 3.08, 4.8], [2.44, 5.03, 5.28], [8.79, 1.13, 6.38], [5.1, 5.43, 5.7], [0.13, 3.68, 5.54], [9.63, 1.95, 0.66], [7.43, 2.39, 9.63], [6.03, 5.59, 8.74], [7.81, 4.59, 4.68], [3.38, 3.14, 8.11], [2.0, 2.52, 10.7], [6.86, 9.92, 6.36], [10.46, 10.23, 10.63], [7.72, 4.9, 1.03], [1.71, 7.38, 0.56], [5.55, 5.41, 2.88], [9.47, 7.51, 1.79], [10.68, 4.73, 0.27], [8.82, 4.36, 7.79], [7.53, 9.79, 9.38], [6.97, 2.5, 2.13]]}}, "density": {"method": "The volume that VASP's r²SCAN+rVV10 gave after the learned potential's quench.", "known_error": "It was 4% from the measured density (root mean square) in 45 oxide glasses and dense films.", "g_per_cm3": 5.24}, "thermal_conductivity": {"method": "Calculated by the harmonic theory of Allen and Feldman, in r²SCAN+rVV10 without spin, by our plane-wave PAW DFT code. That relaxed the cell's atoms again at its volume, to 0.003 eV/Å, and found its force constants by perturbation theory, at 500 eV and Γ. They were interpolated to 4×4×4 wavevectors, with the long-ranged forces of the Born charges. A mode's diffusivity sums its couplings to the others by the heat flux, and we gave that sum's delta function a Gaussian's standard deviation of 0.98 meV, which is four spacings of the lower half of the modes. The modes have Bose–Einstein statistics, and the structure is frozen at every temperature. Anharmonicity, the long free paths of sound waves, any electrons' heat and a film's interfaces are left out.", "known_error": "It usually reads low, and it failed its check on films. For about 55 bulk oxide glasses at room temperature, it gave a median 0.8 of the measured value, and 0.65 to 1.1 for eight in ten. About a quarter of those were measured as diffusivities, which we multiplied by our own heat capacities. For 19 oxide and nitride films the median was 0.8 too, but that range was 0.5 to 1.6, and it predicted the changes between one laboratory's films no better than assuming none. In–Zn and In–Ga–Zn oxides read 0.45 to 0.75, and no oxide of Hf or Zr could be checked. Other temperatures are nearly unchecked, and the cold values can be much lower still, as Si₃N₄'s was at 100 K.", "at_300_k_w_per_m_k": 0.69, "along_x_y_and_z_at_300_k_w_per_m_k": [0.656, 0.675, 0.738], "by_temperature_w_per_m_k": {"100 K": 0.418, "150 K": 0.53, "200 K": 0.604, "250 K": 0.655, "300 K": 0.69, "400 K": 0.732, "500 K": 0.755, "600 K": 0.769}}, "dielectric_response": {"method": "Perturbation theory in r²SCAN+rVV10 by our DFT code, on a shifted 2×2×2 mesh, with the ions' part from the harmonic modes at Γ. One soft mode can dominate that part in a cell.", "known_error": "These weren't themselves checked against measurements. In 356 oxide cells both constants were a median 2% above those of a method in VASP, whose static constant erred by about 25% against measured oxides. That one was 1.6 to 1.8 times too high for five of nine films with much La or Zr, and only 0.4 to 0.6 of the four highest measured constants, those of Nb₂O₅, SrTa₂O₆, LaLuO₃ and a bismuth borate.", "electronic_dielectric_constant": 3.85, "static_dielectric_constant": 12.4, "mean_born_charges_e": {"Ga": 2.75, "In": 3.01, "O": -1.97, "Zn": 2.04}}, "run_times": ["r²SCAN+rVV10 relaxation, perturbation theory with a field and Allen–Feldman sums in our DFT code (97 atoms): 792 s on 16 vCPUs (AMD EPYC)."]}